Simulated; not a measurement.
{"formula": "C15H15NO", "space_group": "P2_1", "property": "orbital make-up of the electronic states", "method": {"name": "r²SCAN+rVV10, with Löwdin's projections of the states", "program": "our DFT code", "known_error": "In our tests on 61 crystals, our DFT code and VASP agreed within 0.05 eV on a centre and 1 point on a share nine times in ten, but another choice of orbitals often changes a share by 10 to 60% of itself, and typically moves a centre by 0.1 eV, or by 0.3 for an early metal's d and 0.7 for a metal's p."}, "notes": ["Our DFT code projects the states on free atoms' orbitals, made orthogonal by Löwdin's method, and our own script averages over energy, so counts and shares are approximate.", "A shell's centre is the mean energy of the middle 80% of its filled states, over all its element's atoms, and its marks are the means around their 10% and 90% points. Its count includes its share of the bonds, so a formally empty shell has one too.", "What a shell has below the lowest energy that is counted, as in the 2s bands of N, O and F, is left out, so its count can be short.", "Energies are from the valence-band top, and states are counted down to −12 eV. A shell may have gaps between its marks, so its centre is a mean and needn't be a level. Weight in a distant band can pull a mark far out, and the centre too.", "The shares of the highest filled and the lowest empty state are means over any states that are degenerate with them. Those within 0.3 eV can differ, since a flatter band nearby can outweigh that state.", "The rest of the states lies in shells that aren't named, such as most elements' outer s, or in no orbital, as between the atoms.", "The remaining notes are on the crystal's structure and ground state.", "In a crystal of molecules, the gap in r²SCAN+rVV10 was typically 35 to 45% narrower than by G₀W₀ in our tests."], "structure": {"cell": {"a": 7.152, "b": 10.04, "c": 8.506, "beta": 107.68}, "sites": [["C", "2a", 0.0219, 0, 0.1265], ["C", "2a", 0.0367, 0.237, 0.6457], ["C", "2a", 0.0569, 0.211, 0.491], ["C", "2a", 0.1103, 0.3781, 0.906], ["C", "2a", 0.139, 0.3419, 0.7406], ["C", "2a", 0.1751, 0.2911, 0.4273], ["C", "2a", 0.2365, 0.9857, 0.1896], ["C", "2a", 0.2617, 0.4199, 0.6781], ["C", "2a", 0.2785, 0.3958, 0.5222], ["C", "2a", 0.3075, 0.4056, 0.0362], ["C", "2a", 0.334, 0.9386, 0.7153], ["C", "2a", 0.3506, 0.5247, 0.124], ["C", "2a", 0.3757, 0.8199, 0.8039], ["C", "2a", 0.4474, 0.3038, 0.0724], ["C", "2a", 0.4706, 0.0413, 0.753], ["H", "2a", 0.0206, 0.6268, 0.5787], ["H", "2a", 0.0579, 0.6748, 0.3068], ["H", "2a", 0.0435, 0.5882, 0.8382], ["H", "2a", 0.0811, 0.1915, 0.9747], ["H", "2a", 0.1352, 0.9515, 0.9402], ["H", "2a", 0.187, 0.2734, 0.3048], ["H", "2a", 0.1954, 0.9507, 0.6189], ["H", "2a", 0.246, 0.6062, 0.098], ["H", "2a", 0.2962, 0.8857, 0.2054], ["H", "2a", 0.2685, 0.7401, 0.7769], ["H", "2a", 0.3227, 0.0616, 0.2705], ["H", "2a", 0.3456, 0.4999, 0.7531], ["H", "2a", 0.3731, 0.4576, 0.4744], ["H", "2a", 0.4167, 0.2111, 0.0035], ["H", "2a", 0.4385, 0.1349, 0.6863], ["O", "2a", 0.0092, 0.2782, 0.9643], ["N", "2a", 0.1413, 0.0295, 0.018]], "relaxed_in": "r²SCAN+rVV10", "starting_structure": "a measured one from the Crystallography Open Database"}, "values": {"filled_shells": {"C 2p": {"electrons_per_atom": 2.8, "centre_eV": -4.05, "lower_mark_eV": -8.8, "upper_mark_eV": -0.4}, "H 1s": {"electrons_per_atom": 0.7, "centre_eV": -5.4, "lower_mark_eV": -9.7, "upper_mark_eV": -2.4}, "O 2p": {"electrons_per_atom": 4.7, "centre_eV": -3.07, "lower_mark_eV": -7.9, "upper_mark_eV": -0.4}, "N 2p": {"electrons_per_atom": 3.8, "centre_eV": -3.68, "lower_mark_eV": -9.5, "upper_mark_eV": -0.4}}, "shares_within_0.3_eV_of_the_valence_band_top_percent": {"C 2p": 77, "O 2p": 11, "N 2p": 8, "H 1s": 1, "the rest": 2}, "shares_within_0.3_eV_of_the_conduction_band_bottom_percent": {"C 2p": 89, "H 1s": 1, "O 2p": 1, "the rest": 9}, "shares_of_the_highest_filled_state_percent": {"C 2p": 90, "N 2p": 6, "O 2p": 2, "H 1s": 1, "the rest": 2}, "shares_of_the_lowest_empty_state_percent": {"C 2p": 86, "H 1s": 2, "N 2p": 1, "O 2p": 1, "the rest": 11}}, "ground_state": {"method": "r²SCAN+rVV10", "program": "our DFT code", "energy_above_hull_meV_per_atom": 196, "magnetic_order": "none"}, "run_times": {"this_property": ["Our DFT code, r²SCAN+rVV10 single point with density of states (64 atoms, 36 k-points, 336-point k-mesh for the density of states): 3.7 min on 16 vCPUs (Intel Xeon)."]}}